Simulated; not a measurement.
{"conductor": "RuSi (CsCl type)", "space_group": "Pm-3m (221)", "shape": "a free-standing (111) film with both faces ending in Si", "atoms_in_the_bare_cut's_repeat": "Ru4Si5", "nominal_thickness_nm_at_r²SCAN's_lattice": 0.76, "series": ["The (111) films of RuSi (CsCl type) with both faces ending in Si", "Conductors' bare films of about 0.7 nm in thickness"], "about": "The ballistic conductance counts the channels that are open along the current, with the atoms at rest. It's the most that this perfect periodic structure could pass, with ideal contacts, and isn't a resistivity: a real line conducts far less once it's longer than a mean free path, and roughness can scatter its surface's states most.", "method": "Plane-wave PAW DFT in VASP, in r²SCAN, PBEsol, RPBE and PBEsol+SOC, at 450 eV, with the datasets Si and Ru_pv, about 15 Å of vacuum and no dipole correction. The structure is r²SCAN's, and in PBEsol and RPBE it's scaled evenly to that method's own bulk volume, without being relaxed again. PBEsol+SOC adds spin–orbit coupling to PBEsol's converged potential, without further self-consistency. The self-consistent run, which gives the work function, has a Gaussian smearing of 0.06 eV, and k-points that span 60 Å or more. In its fixed potential we took the bands and their slopes at 496 k-points in r²SCAN, on a mesh that is 3 times as fine near the Fermi level. Our own script then continued each level linearly across its cell of that mesh, found the chemical potential at 300 K, and averaged the number of open channels over the electrons' energies. The bulk's values are calculated likewise, along the same direction. The nominal thickness is that of a layer that holds the conductor's atoms at the bulk's mean volume for an atom. The excess energy is at 0 K, over as much of the bulk crystal as its atoms make, with the rest as diamond Si. That is a lower bound, as the conductor may form a richer compound before it can stand beside that element. 1 fΩ m² is 10⁻¹⁵ Ω m², and one quantum is 77.5 µS.", "structure_found_by": "It's a flat cut through the crystal. It keeps r²SCAN's bulk lattice along its plane, in the shortest repeat. PBEsol relaxed all its atoms, both as cut and from a shaken start with no symmetry. The shaken one ended no lower, to within 5 meV, so r²SCAN then relaxed the other. Longer repeats and other packings weren't searched, so it needn't be the lowest form, and a real film might reconstruct or break up. r²SCAN's relaxation has 0.1 eV of smearing, and k-points that span 40 Å or more. With those it also tried a start with parallel moments and one with mixed signs. No moment of 0.1 μB stayed that lowers the cell by 3 meV, so the final runs start with no spin.", "tests": "Our sums gave free electrons' exact conductance within 1% in one, two and three dimensions, but they can miscount at a node or a small gap, usually upwards, unless the mesh there is very fine. Several metals' bulk conductances are within about 1% of those that a second code, our DFT code, gave by another method, and CoSi's and CuAl2's within 3%. A finer mesh moved most tested bulks' by at most about 1%. In seven films, of Cu, Ru, Mo, NiAl, MoP, CoSi and NbAs, a cutoff of 600 eV, 5 Å more vacuum, denser k-points or a finer mesh for the bands moved r²SCAN's conductance by at most 1.1%, its excess energy by 0.4% and its work function by 0.03 eV (0.7%). ", "lab_check": "The conductance hasn't been checked against measurements. The work functions missed our check, on 24 clean faces of ten elements, in films of 1.5 nm or more, against Derry, Kern and Worth's recommended values (as arXiv:1902.07811 quotes them). On average r²SCAN's were 0.28 eV (5.9%) off, PBEsol's 0.20 eV (4.2%) and RPBE's 0.41 eV (8.7%), mostly too low, where our mark was 5%. Their changes between faces were 38 to 43% off, against a mark of 35%, though about 89% had the right sign.", "results": {"r²SCAN": {"ballistic_conductance_along": {"[10-1]": {"in_quanta_of_2e2_over_h_per_nm_of_width": 6.34, "per_area_of_the_cross_section_per_fOhm_m2": 0.648, "the_bulk's_per_fOhm_m2": 0.431, "over_the_bulk's": 1.5, "quanta_with_the_chemical_potential_shifted_by_eV": {"-0.2": 7.77, "-0.1": 7.05, "+0.1": 6.09, "+0.2": 4.24}, "conductivity_over_the_bulk's_if_all_states_had_one_lifetime": 0.846}, "[1-21]": {"in_quanta_of_2e2_over_h_per_nm_of_width": 6.47, "per_area_of_the_cross_section_per_fOhm_m2": 0.662, "the_bulk's_per_fOhm_m2": 0.434, "over_the_bulk's": 1.53, "quanta_with_the_chemical_potential_shifted_by_eV": {"-0.2": 7.71, "-0.1": 7.12, "+0.1": 6.22, "+0.2": 4.37}, "conductivity_over_the_bulk's_if_all_states_had_one_lifetime": 0.846}}, "density_of_states_at_the_chemical_potential_per_eV_and_atom_of_the_conductor": 0.365, "the_bulk's_density_of_states": 0.118, "work_function_eV": 5.18, "excess_energy_eV_per_atom": 0.333, "excess_energy_per_nominal_surface_J_m2": 1.63}, "PBEsol": {"lengths_scaled_by": 0.9982, "ballistic_conductance_along": {"[10-1]": {"in_quanta_of_2e2_over_h_per_nm_of_width": 6.81, "per_area_of_the_cross_section_per_fOhm_m2": 0.698, "the_bulk's_per_fOhm_m2": 0.451, "over_the_bulk's": 1.55, "quanta_with_the_chemical_potential_shifted_by_eV": {"-0.2": 7.6, "-0.1": 7.24, "+0.1": 5.92, "+0.2": 3.81}, "conductivity_over_the_bulk's_if_all_states_had_one_lifetime": 0.816}, "[1-21]": {"in_quanta_of_2e2_over_h_per_nm_of_width": 6.96, "per_area_of_the_cross_section_per_fOhm_m2": 0.713, "the_bulk's_per_fOhm_m2": 0.454, "over_the_bulk's": 1.57, "quanta_with_the_chemical_potential_shifted_by_eV": {"-0.2": 7.56, "-0.1": 7.3, "+0.1": 6.04, "+0.2": 3.94}, "conductivity_over_the_bulk's_if_all_states_had_one_lifetime": 0.816}}, "density_of_states_at_the_chemical_potential_per_eV_and_atom_of_the_conductor": 0.435, "the_bulk's_density_of_states": 0.129, "work_function_eV": 5.11, "excess_energy_eV_per_atom": 0.347, "excess_energy_per_nominal_surface_J_m2": 1.71}, "RPBE": {"lengths_scaled_by": 1.011, "ballistic_conductance_along": {"[10-1]": {"in_quanta_of_2e2_over_h_per_nm_of_width": 7.0, "per_area_of_the_cross_section_per_fOhm_m2": 0.709, "the_bulk's_per_fOhm_m2": 0.441, "over_the_bulk's": 1.61, "quanta_with_the_chemical_potential_shifted_by_eV": {"-0.2": 7.48, "-0.1": 7.52, "+0.1": 5.13, "+0.2": 3.68}, "conductivity_over_the_bulk's_if_all_states_had_one_lifetime": 0.781}, "[1-21]": {"in_quanta_of_2e2_over_h_per_nm_of_width": 7.1, "per_area_of_the_cross_section_per_fOhm_m2": 0.718, "the_bulk's_per_fOhm_m2": 0.444, "over_the_bulk's": 1.62, "quanta_with_the_chemical_potential_shifted_by_eV": {"-0.2": 7.42, "-0.1": 7.49, "+0.1": 5.21, "+0.2": 3.8}, "conductivity_over_the_bulk's_if_all_states_had_one_lifetime": 0.781}}, "density_of_states_at_the_chemical_potential_per_eV_and_atom_of_the_conductor": 0.535, "the_bulk's_density_of_states": 0.135, "work_function_eV": 4.98, "excess_energy_eV_per_atom": 0.287, "excess_energy_per_nominal_surface_J_m2": 1.38}, "PBEsol+SOC": {"lengths_scaled_by": 0.9982, "ballistic_conductance_along": {"[10-1]": {"in_quanta_of_2e2_over_h_per_nm_of_width": 6.35, "per_area_of_the_cross_section_per_fOhm_m2": 0.651, "the_bulk's_per_fOhm_m2": 0.431, "over_the_bulk's": 1.51, "quanta_with_the_chemical_potential_shifted_by_eV": {"-0.2": 7.53, "-0.1": 7.17, "+0.1": 5.66, "+0.2": 3.8}, "conductivity_over_the_bulk's_if_all_states_had_one_lifetime": 0.838}, "[1-21]": {"in_quanta_of_2e2_over_h_per_nm_of_width": 6.51, "per_area_of_the_cross_section_per_fOhm_m2": 0.667, "the_bulk's_per_fOhm_m2": 0.434, "over_the_bulk's": 1.54, "quanta_with_the_chemical_potential_shifted_by_eV": {"-0.2": 7.47, "-0.1": 7.21, "+0.1": 5.81, "+0.2": 3.93}, "conductivity_over_the_bulk's_if_all_states_had_one_lifetime": 0.838}}, "density_of_states_at_the_chemical_potential_per_eV_and_atom_of_the_conductor": 0.431, "the_bulk's_density_of_states": 0.129}}, "agreement_on_the_conductance_per_area": {"[10-1]": {"range_across_methods_as_percent_of_their_mean": 9, "it_is": "above the bulk's in every method"}, "[1-21]": {"range_across_methods_as_percent_of_their_mean": 8, "it_is": "above the bulk's in every method"}}, "inside_the_film": {"about": "In r²SCAN. The shares of the conductance along [10-1] weigh each state by its projections on the atoms' spheres, which favour d orbitals.", "layers": 9, "spacings_of_the_top_layers_in_the_bulk_and_here_A": [[0.842, 0.829], [0.842, 0.593], [0.842, 1.031]], "percent_of_the_conductance_by_layer_from_the_top": [["Si", 4.9], ["Ru", 23.3], ["Si", 4.1], ["Ru", 17.0], ["Si", 1.5], ["Ru", 17.0], ["Si", 4.1], ["Ru", 23.3], ["Si", 4.9]]}, "structure_in_r²SCAN": {"repeat_A": [[4.1235, 0.0, 0.0], [2.0618, 3.5711, 0.0]], "currents'_directions": {"[10-1]": [1.0, 0.0, 0.0], "[1-21]": [0.0, -1.0, 0.0]}, "atoms_A": [["Si", 2.062, 1.19, 7.588], ["Ru", 4.124, 2.381, 8.417], ["Si", 0.0, 0.0, 9.01], ["Ru", 2.062, 1.19, 10.041], ["Si", 4.124, 2.381, 10.85], ["Ru", 0.0, 0.0, 11.659], ["Si", 2.062, 1.19, 12.69], ["Ru", 4.124, 2.381, 13.283], ["Si", 0.0, 0.0, 14.112]]}, "run_times": ["r²SCAN relaxation of a bulk crystal, in VASP, 4 runs (2 atoms): 12 to 34 s each on 16 vCPUs (AMD EPYC, Intel Xeon).", "r²SCAN bands of a bulk crystal, in VASP (2 atoms): 191 s on 16 vCPUs (AMD EPYC).", "PBEsol relaxation of a bulk crystal, in VASP, 4 runs (2 atoms): 5 to 14 s each on 16 vCPUs (Intel Xeon).", "PBEsol bands of a bulk crystal, in VASP (2 atoms): 105 s on 16 vCPUs (Intel Xeon).", "RPBE relaxation of a bulk crystal, in VASP, 4 runs (2 atoms): 9 to 12 s each on 16 vCPUs (AMD EPYC, Intel Xeon).", "RPBE bands of a bulk crystal, in VASP (2 atoms): 84 s on 16 vCPUs (Intel Xeon).", "PBEsol bands with spin–orbit coupling of a bulk crystal, in VASP (2 atoms): 659 s on 16 vCPUs (AMD EPYC).", "PBEsol relaxation of a film, in VASP, 2 runs (9 atoms): 62 to 341 s each on 16 vCPUs (AMD EPYC, Intel Xeon).", "r²SCAN relaxation of a film, in VASP (9 atoms): 177 s on 16 vCPUs (AMD EPYC).", "r²SCAN single point of a film, in VASP, 2 runs (9 atoms): 202 to 241 s each on 16 vCPUs (AMD EPYC, Intel Xeon).", "r²SCAN bands of a film, in VASP (9 atoms): 2,277 s on 16 vCPUs (Intel Xeon).", "r²SCAN single point of a bulk crystal, in VASP, 2 runs (2 atoms): 27 to 74 s each on 16 vCPUs (AMD EPYC, Intel Xeon).", "PBEsol bands of a film, in VASP (9 atoms): 784 s on 16 vCPUs (AMD EPYC).", "PBEsol single point of a bulk crystal, in VASP, 2 runs (2 atoms): 9 to 29 s each on 16 vCPUs (AMD EPYC, Intel Xeon).", "RPBE bands of a film, in VASP (9 atoms): 1,711 s on 16 vCPUs (AMD EPYC).", "RPBE single point of a bulk crystal, in VASP, 2 runs (2 atoms): 9 to 19 s each on 16 vCPUs (AMD EPYC).", "PBEsol bands with spin–orbit coupling of a film, in VASP (9 atoms): 3,896 s on 16 vCPUs (Intel Xeon)."]}